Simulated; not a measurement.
{"formula": "C8H12N2O3", "space_group": "P2_1", "property": "relaxed structure and formation energy", "method": {"name": "r²SCAN+rVV10", "program": "dft", "known_error": "On molecular and organic crystals with hydrogen in our tests, none with a Hubbard U, it put 14 formation energies 0.1 eV per atom below their measured enthalpies, and made volumes 5% too small, on average. Its competing phases and elements may have used any of our builds. Put on one zero, their energies agreed within 0.13 meV per atom in nine of ten, but about one magnetic run in fifty ended in another state."}, "notes": ["The hull is built from a list of measured and predicted phases of these elements, in the same method. Most of those were relaxed by a learned potential and then loosely by DFT, which in a few left the potential's cell as it was.", "The formation energy leaves out zero-point energy, which matters with so much hydrogen, and in our tests those of compounds rich in N–H bonds lay 0.06 to 0.19 eV per atom below their measured enthalpies.", "The cohesive energy is relative to free atoms, and not to free molecules.", "An organic compound can lie far above the hull and still keep, since its bonds change only over high barriers.", "The groups are judged by their atoms' distances, and leave out bonds to metals.", "A label such as C1 counts that element's sites, in the structure's order.", "The formation energy is relative to graphite, H₂ molecules, O₂ molecules and N₂ molecules.", "Our list of phases has no other structure of this formula, so none was compared.", "In a crystal of molecules, the gap in r²SCAN+rVV10 was typically 35 to 45% narrower than by G₀W₀ in our tests."], "structure": {"cell": {"a": 5.102, "b": 9.694, "c": 8.472, "beta": 106.63}, "sites": [["C", "2a", 0.0081, 0, 0.4529], ["C", "2a", 0.0689, 0.0732, 0.3069], ["C", "2a", 0.1112, 0.825, 0.2797], ["C", "2a", 0.1514, 0.8607, 0.4604], ["C", "2a", 0.2008, 0.9824, 0.0708], ["C", "2a", 0.2674, 0.8529, 0.9883], ["C", "2a", 0.322, 0.7271, 0.2491], ["C", "2a", 0.4562, 0.8849, 0.8842], ["H", "2a", 0.0894, 0.2765, 0.7731], ["H", "2a", 0.0624, 0.7846, 0.524], ["H", "2a", 0.1067, 0.6349, 0.7599], ["H", "2a", 0.0913, 0.0587, 0.5663], ["H", "2a", 0.0703, 0.8139, 0.9098], ["H", "2a", 0.2506, 0.1388, 0.3446], ["H", "2a", 0.3343, 0.5412, 0.501], ["H", "2a", 0.3696, 0.8707, 0.5222], ["H", "2a", 0.3632, 0.9595, 0.789], ["H", "2a", 0.3522, 0.4288, 0.0393], ["H", "2a", 0.4777, 0.18, 0.9197], ["H", "2a", 0.5037, 0.7911, 0.8269], ["O", "2a", 0.2161, 0.0993, 0.015], ["O", "2a", 0.2777, 0.4804, 0.5775], ["O", "2a", 0.4198, 0.6329, 0.3468], ["N", "2a", 0.1168, 0.9606, 0.2037], ["N", "2a", 0.391, 0.748, 0.1106]], "relaxed_in": "r²SCAN+rVV10", "before_relaxation": {"source": "a measured one from the Crystallography Open Database", "space_group": "P2_1", "cell": {"a": 5.179, "b": 9.924, "c": 8.626, "beta": 103.72}, "sites": [["C", "2a", 0.0187, 0, 0.4536], ["C", "2a", 0.0811, 0.0699, 0.3088], ["C", "2a", 0.1155, 0.8275, 0.2801], ["C", "2a", 0.1508, 0.8627, 0.4557], ["C", "2a", 0.2082, 0.9801, 0.0726], ["C", "2a", 0.2753, 0.8526, 0.9923], ["C", "2a", 0.3226, 0.7311, 0.2467], ["C", "2a", 0.4595, 0.882, 0.8848], ["H", "2a", 0.0617, 0.2888, 0.7607], ["H", "2a", 0.0648, 0.7964, 0.5092], ["H", "2a", 0.0674, 0.6251, 0.7458], ["H", "2a", 0.0942, 0.0502, 0.5517], ["H", "2a", 0.1098, 0.8152, 0.9269], ["H", "2a", 0.2375, 0.1264, 0.3406], ["H", "2a", 0.3154, 0.5429, 0.5172], ["H", "2a", 0.3377, 0.8674, 0.5094], ["H", "2a", 0.3758, 0.9444, 0.8034], ["H", "2a", 0.3784, 0.4204, 0.0534], ["H", "2a", 0.4794, 0.2034, 0.9082], ["H", "2a", 0.4984, 0.7998, 0.8362], ["O", "2a", 0.2236, 0.0925, 0.0168], ["O", "2a", 0.2594, 0.4855, 0.5693], ["O", "2a", 0.412, 0.6406, 0.3407], ["N", "2a", 0.1281, 0.9597, 0.2062], ["N", "2a", 0.3947, 0.7523, 0.111]]}}, "values": {"formation_energy_eV_per_atom": -0.355, "energy_above_hull_meV_per_atom": 151, "cohesive_energy_eV_per_atom": 4.67, "band_gap_eV": 4.94, "gap_is_direct": false, "least_direct_gap_eV": 4.99, "density_g_per_cm3": 1.52, "volume_Å3_per_atom": 8.03, "magnetic_order": "none", "covalent_groups_of_non_metals_per_formula_unit": {"C8H12N2O3": 1}, "dimensions_of_bonding": 0, "is_polar": true, "nearest_neighbours_Å": {"H–O": 0.98, "H–N": 1.02, "C–H": 1.09, "C–O": 1.24, "C–N": 1.33}, "neighbours": {"C1": "1 H at 1.09 Å, 1 O at 1.42 Å and 2 C at 1.53 Å", "C2": "2 H at 1.09 Å (109° apart), 1 N at 1.46 Å and 1 C at 1.53 Å (N–C–C 104°)", "C3 and C6": "1 H at 1.10 Å, 1 N at 1.46 to 1.47 Å and 2 C at 1.51 to 1.52 Å", "C4": "2 H at 1.09 Å (110° apart) and 2 C at 1.52 and 1.53 Å (C–C–C 104°)", "C5 and C7": "1 O at 1.24 Å, 1 N at 1.33 Å (O–C–N 123°) and 1 C at 1.51 to 1.52 Å", "C8": "3 H at 1.09 Å and 1 C at 1.51 Å", "H1, H2, H3, H4, H5, H6, H8, H9, H10 and H12": "1 C at 1.09 to 1.10 Å", "H7": "1 O at 0.98 Å, facing 1 O at 1.74 Å (O–H···O 173°)", "H11": "1 N at 1.02 Å, facing 1 O at 1.91 Å (N–H···O 163°)", "O1 and O3": "1 C at 1.24 Å", "O2": "1 H at 0.98 Å and 1 C at 1.42 Å", "N1": "3 C (1 at 1.33, 1 at 1.46 and 1 at 1.47 Å)", "N2": "1 H at 1.02 Å and 2 C at 1.33 and 1.46 Å (C–N–C 124°)"}, "lowest_mixture_of_other_formulas": [{"formula": "NH3·H2O", "space_group": "Pbca", "share_of_atoms": 0.56, "formation_energy_eV_per_atom": -0.675}, {"formula": "C", "share_of_atoms": 0.32}, {"formula": "H2O", "space_group": "R-3", "share_of_atoms": 0.12, "formation_energy_eV_per_atom": -1.067, "structure_is_from": "the Materials Project"}], "energy_above_that_mixture_meV_per_atom": 151}, "measured": ["Measured at an unlisted temperature: a = 5.179 Å, b = 9.924 Å, c = 8.626 Å and β = 103.72° (Pavkovic et al., Acta Crystallographica E, 2001; COD 2200385). The relaxed volume is 6.8% smaller. In the measured cell, the relaxed fractional coordinates put every atom but H within 0.12 Å of its measured place, and every H within 0.25 Å. A measured place of H is often rough, above all where it was found with X-rays, which hardly see H and put it too near the atom that it is bonded to."], "notes_on_the_results": {"notes": ["DFT reaches this structure both by itself and after a learned potential has taken the relaxation's first steps. No distortion of lower symmetry was looked for, except any that an order of spins or orbitals brings, so the crystal may be unstable against one.", "Its volume ends 7% smaller than in the measured structure from which it began. The calculation leaves out thermal and zero-point expansion.", "The strongest bonds, judged by their lengths, form separate C₈H₁₂O₃N₂ groups, and the shortest contact between those is H–O at 1.74 Å. Between atoms other than H it is O–O at 2.71 Å.", "No moments survive from a start with parallel spins.", "The band gap is indirect, from the zone-boundary point k = (0, 0, 0.5) to the zone-boundary point k = (0.5, 0, −0.5). The least direct gap lies at the zone-boundary point k = (0, 0, 0.5). Here k is in the reciprocal axes of the conventional cell."]}, "run_times": {"relaxation_and_ground_state": ["The learned potential PET-MAD, first guess at the structure, which DFT may not use (50 atoms): 38 s on 4 vCPUs (AMD EPYC).", "r²SCAN+rVV10 single point, 2 runs (50 atoms, 24 k-points, spin-polarised): 17 to 19 s each on 16 vCPUs (Intel Xeon).", "r²SCAN+rVV10 relaxation, 4 runs (50 atoms): from 21 s (24 k-points, 2 steps) to 49 s (20 k-points, 12 steps) on 16 vCPUs (Intel Xeon), summing to 2.2 min.", "r²SCAN+rVV10 single point with band energies, 3 runs (50 atoms, 24 k-points): from 7 s (bands at 20 k-points) to 32 s (bands at 77 k-points) on 16 vCPUs, summing to 53 s.", "Together these used 62 vCPU-minutes."]}}